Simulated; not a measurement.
{"formula": "InGaTe2", "space_group": "I4/mcm", "property": "vacancy", "of": {"defect": "Te vacancy", "charge": 0}, "method": {"name": "r²SCAN+rVV10 supercell, relaxed in a fixed cell", "program": "dft", "known_error": "In 25 pure metals the vacancy's energy was 0.3 eV from the measured one on average and up to 1.1 eV off; no alloy or metallic compound was checked, and of magnetic compounds only two oxides, whose O vacancies were 0.3 and 0.9 eV too high."}, "notes": ["It is in a supercell of 48 atoms that repeats every 11.7 Å.", "Its cell was run without spin, so no moment was looked for.", "In the compound the chemical potential of Te is at most its element's, and wherever it is lower, the vacancy costs less by as much.", "The values leave out spin–orbit coupling."], "caution": "Some of these results are doubtful; see the notes after them.", "values": {"formation_energy_with_its_atom_put_in_its_element_eV": 2.13, "the_same_with_no_atom_moved_eV": 2.75, "element_as": "trigonal Te (space group P3_121)", "change_of_net_moment_muB": null}, "structure": {"cell": {"a": 8.41, "c": 6.743}, "sites": [["In", "4a", 0, 0, 0.25], ["Ga", "4b", 0, 0.5, 0.25], ["Te", "8h", 0.1717, 0.6717, 0]], "relaxed_in": "r²SCAN+rVV10", "starting_structure": "a calculated one from the Materials Project"}, "ground_state": {"method": "r²SCAN+rVV10", "program": "dft", "energy_above_hull_meV_per_atom": 79, "magnetic_order": "none"}, "notes_on_the_results": {"notes": ["Another defect let the crystal relax to a form that is 18 meV per atom lower, so the crystal is unstable at 0 K, and these numbers are for the undistorted form.", "Relaxing moves the nearest atoms: 2 Ga by 0.37 Å inwards. The only distance that shortens by 0.4 Å or more, to under 3.6 Å, is Ga–Ga, from 3.37 to 2.57 Å.", "A learned potential (PET-OMat) gave DFT its first guess. It finds the crystal itself ready to distort, which may be its own error, so it didn't look for other minima, and one may be lower. From the undistorted crystal, DFT reached the same energy.", "The remaining notes are on the crystal's structure and ground state.", "The ground state's bands, in r²SCAN+rVV10, touch or overlap only slightly, and that functional can close a real gap."]}, "run_times": {"this_property": ["The learned potential PET-OMat, relaxations of a supercell with a vacancy (47 atoms, 1 defect position): 36 s on 16 vCPUs (AMD EPYC).", "r²SCAN+rVV10 relaxation in a fixed cell, 3 runs (16 k-points): from 60 s (48 atoms, 5 steps) to 2.0 min (47 atoms, 6 steps) on 16 vCPUs (Intel Xeon), summing to 5.0 min.", "r²SCAN+rVV10 single point, 4 runs: from 22 s (8 atoms, 750 k-points) to 4.4 min (48 atoms, 5×5×5 k-mesh) on 16 vCPUs (Intel Xeon), summing to 9.1 min.", "r²SCAN+rVV10 single point (8 atoms, 96 k-points): 10 s on 4 vCPUs (Intel Xeon).", "Together these used 3.9 vCPU-hours.", "Its runs, timed or not, include those on the perfect crystal, but not any shared ones behind its element's energy."]}}